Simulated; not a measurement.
{"formula": "MgHfNi2Bi2", "space_group": "I-42d", "property": "spin–orbit splittings at the band edges", "method": {"name": "r²SCAN with spin–orbit coupling", "program": "dft", "known_error": "In our tests on 11 semiconductors with no atom heavier than tellurium, r²SCAN's split-off energies were typically 5% under the measured ones (in Carrier and Wei, arXiv:cond-mat/0403409), while its gaps are usually too narrow, and its spin splittings have had only one test against measurement (Sakano et al., arXiv:1205.3005)."}, "notes": ["The bands, and so the gap, were made self-consistent with spin–orbit coupling, with no atom moved.", "Coordinates of k are in the reciprocal axes of the conventional cell.", "The remaining notes are on the crystal's structure and ground state.", "The ground state's two gaps alone don't show whether spin–orbit coupling has inverted the bands.", "Without spin–orbit coupling, the gap in r²SCAN of a compound of Pb, Bi or Po can be far wider than the real one, as it is in PbTe and Bi₂Te₃."], "caution": "Some of these results are doubtful; see the notes after them.", "structure": {"cell": {"a": 6.198, "c": 12.408}, "sites": [["Mg", "4a", 0, 0, 0], ["Hf", "4b", 0, 0, 0.5], ["Ni", "8d", 0.2671, 0.25, 0.125], ["Bi", "8c", 0, 0, 0.2448]], "relaxed_in": "r²SCAN", "starting_structure": "a calculated one from the Open Quantum Materials Database"}, "values": {"r²SCAN_gap_without_the_coupling_eV": 0.19, "r²SCAN_gap_with_the_coupling_eV": 0.21, "valence_top_at": "near k = (0.05, 0, 0.01)", "conduction_bottom_at": "near k = (0.02, 0, 0.73)", "valence_spin_splitting_meV": 86, "valence_spin_splitting_coefficient_α_eV_Å": 0.93, "conduction_spin_splitting_meV": 15}, "ground_state": {"method": "r²SCAN", "program": "dft", "energy_above_hull_meV_per_atom": 0, "magnetic_order": "none"}, "notes_on_the_results": {"notes": ["In so narrow a gap the coupling may have inverted the bands, which this calculation doesn't check.", "Without the coupling, the valence edge at Γ has three levels within 229 meV. With it, the second pair of levels there lies 199 meV lower than the first, and the third 396 meV lower. The closest fit to one threefold level has a split-off energy of 246 meV. That doesn't count as a value, since the coupling may have carried them past the other edge.", "Without the coupling, the conduction edge isn't a threefold level that lies clear of the other bands, so it gets no split-off energy.", "Spins at the valence edge: the band's two branches lie 86 meV apart. The edge lies 0.048 Å⁻¹ from Γ, where time reversal makes them meet, and 24 meV higher than the band there. Near Γ they part by 2αk, with a linear coefficient α of 0.93 eV Å across [0 0 1] and next to nothing along it. The spins turn the opposite way to k as k goes round the point, in Dresselhaus's pattern. Their component along any one axis makes up at most 50% of their squared length, with each direction of k weighted by its splitting squared. Rashba's pattern makes up 0% of the spins' squared length, with the same weights.", "Spins at the conduction edge: the band's two branches lie 15 meV apart. The edge lies 0.139 Å⁻¹ from the zone-boundary point k = (0, 0, 1), where time reversal makes them meet, and 28 meV lower than the band there. That is more than the splitting, so the edge has been moved by something else, and no linear coefficient describes it."]}, "run_times": {"this_property": ["r²SCAN+SOC single point with band energies (12 atoms, 75 k-points, with a search for the band edges over many further k-points): 62 s on 16 vCPUs (AMD EPYC)."]}}